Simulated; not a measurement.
{"material": "amorphous Ge₀.₇Al₀.₃O₁.₈₅ on 4H-SiC", "family": "amorphous insulators on GaN and silicon carbide", "design": {"channel": "4H-SiC", "host": "Ge", "guest": "Al", "share": 0.3, "nitrogen": 0}, "what": "one periodic stack of amorphous Ge₀.₇Al₀.₃O₁.₈₅ and 4H-SiC(0001), with two interfaces", "formula": "Al12C120Ge28H24O86Si120", "method": "Quenched from the melt with the learned potential PET-MAD, and partly relaxed in r²SCAN with the channel's inner planes held. The barriers use this stack's line-up, HSE06 edges for the channel, and dielectric-dependent PBE0 edges for the vibrating glass. The channel is two mirrored halves, whose backs are capped with hydrogen and face each other across a gap.", "check_against_measurements": {"summary": "Barriers for holes were compared with 18 photoemission values from three groups, mostly of simple oxides on GaN. A change of insulator within one group's values was 0.63 eV off, against 1.03 eV for predicting no change, but among the metal oxides alone it was hardly better than predicting no change. Barriers for electrons failed the same check (1.6 eV off, no better than no change), and oxynitrides, the interface's own dipole and the other properties are unchecked.", "properties": {"barrier for holes": {"bar": "missed, with an error in a change of 0.63 eV, where 0.5 was allowed and predicting no change gives 1.03", "least_change_taken_as_resolved": "0.65 eV"}}, "failed": {"barrier for electrons": "an error in a change of 1.63 eV, against a bar of 0.50 and 1.60 for predicting no change"}}, "known_limit": "Against 12 measured cases on GaN and SiC, ten of this method's conduction edges were within about 0.8 eV, as often high as low. MgO's was about 3 eV too low, and that of an oxide of Al and Ti 1.5 eV too high. So a change in the barrier for electrons between insulators was no better than predicting none.", "caveats": ["By our own rule, a cell is partly crystallised if its cations' strongest Bragg peak is over half a perfect crystal's. Glassy ones have 0.15 to 0.4 of it, and some lie between.", "The hybrid's gaps of these glasses can miss those of real films by about 2 eV either way. Silica's is 9.9 eV against a measured 8.9 (Afanas'ev and Stesmans, 2000), and MgO's barriers on GaN are 2.3 eV for holes and 0.1 for electrons, against a measured 1.2 and 2.8 (Supardan and colleagues, 2019)."], "quench_ps": 14.1, "partly_crystallised": false, "strongest_bragg_peak_of_the_cations": 0.203, "barriers_ev": {"electrons": -0.098, "holes": 3.719}, "r2scan_gap_at_one_k_point_ev": 1.59, "largest_force_left_ev_angstrom": 0.073, "structure_from_learned_potential": {"lattice_angstrom": [[9.228, 5.328, 0.0], [-9.228, 5.328, 0.0], [0.0, 0.0, 46.735]], "sites_fractional": [["Si", 0.9963, 0.4974, 0.5885], ["Si", 0.1682, 0.8357, 0.5854], ["Si", 0.0014, 0.0, 0.587], ["Si", 0.1681, 0.3351, 0.5866], ["Si", 0.3335, 0.665, 0.5863], ["Si", 0.3347, 0.1684, 0.5857], ["Si", 0.5012, 0.5003, 0.5864], ["Si", 0.6673, 0.8352, 0.5868], ["Si", 0.4993, 0.0008, 0.5854], ["Si", 0.6669, 0.342, 0.5866], ["Si", 0.8425, 0.6694, 0.588], ["Si", 0.8354, 0.1686, 0.5881], ["C", 0.1663, 0.6653, 0.5742], ["C", 0.3351, 0.0007, 0.5719], ["C", 0.1668, 0.1684, 0.5732], ["C", 0.3349, 0.5011, 0.5724], ["C", 0.4999, 0.8337, 0.5731], ["C", 0.4996, 0.3356, 0.5722], ["C", 0.6713, 0.6686, 0.5748], ["C", 0.8336, 0.0012, 0.5736], ["C", 0.667, 0.1695, 0.5744], ["C", 0.8363, 0.5031, 0.5725], ["C", 0.002, 0.8345, 0.5723], ["C", 0.001, 0.3343, 0.5737], ["Si", 0.1659, 0.6657, 0.5331], ["Si", 0.3337, 0.0001, 0.5321], ["Si", 0.1664, 0.167, 0.5328], ["Si", 0.3334, 0.4999, 0.5324], ["Si", 0.4998, 0.8333, 0.5325], ["Si", 0.5, 0.334, 0.5324], ["Si", 0.6681, 0.667, 0.5334], ["Si", 0.8335, 0.0003, 0.5331], ["Si", 0.6669, 0.1674, 0.5332], ["Si", 0.8342, 0.5009, 0.5328], ["Si", 0.9998, 0.8331, 0.5325], ["Si", 0.9999, 0.3335, 0.5332], ["C", 0.1667, 0.5, 0.5192], ["C", 0.3333, 0.8333, 0.5192], ["C", 0.1667, 1.0, 0.5192], ["C", 0.3333, 0.3333, 0.5192], ["C", 0.5, 0.6667, 0.5192], ["C", 0.5, 0.1667, 0.5192], ["C", 0.6667, 0.5, 0.5192], ["C", 0.8333, 0.8333, 0.5192], ["C", 0.6667, 1.0, 0.5192], ["C", 0.8333, 0.3333, 0.5192], ["C", 0.0, 0.6667, 0.5192], ["C", 0.0, 0.1667, 0.5192], ["Si", 0.1667, 0.5, 0.4786], ["Si", 0.3333, 0.8333, 0.4786], ["Si", 0.1667, 1.0, 0.4786], ["Si", 0.3333, 0.3333, 0.4786], ["Si", 0.5, 0.6667, 0.4786], ["Si", 0.5, 0.1667, 0.4786], ["Si", 0.6667, 0.5, 0.4786], ["Si", 0.8333, 0.8333, 0.4786], ["Si", 0.6667, 1.0, 0.4786], ["Si", 0.8333, 0.3333, 0.4786], ["Si", 0.0, 0.6667, 0.4786], ["Si", 0.0, 0.1667, 0.4786], ["C", 0.1667, 0.6667, 0.4651], ["C", 0.3333, 0.0, 0.4651], ["C", 0.1667, 0.1667, 0.4651], ["C", 0.3333, 0.5, 0.4651], ["C", 0.5, 0.8333, 0.4651], ["C", 0.5, 0.3333, 0.4651], ["C", 0.6667, 0.6667, 0.4651], ["C", 0.8333, 0.0, 0.4651], ["C", 0.6667, 0.1667, 0.4651], ["C", 0.8333, 0.5, 0.4651], ["C", 0.0, 0.8333, 0.4651], ["C", 0.0, 0.3333, 0.4651], ["Si", 0.1667, 0.6667, 0.4247], ["Si", 0.3333, 0.0, 0.4247], ["Si", 0.1667, 0.1667, 0.4247], ["Si", 0.3333, 0.5, 0.4247], ["Si", 0.5, 0.8333, 0.4247], ["Si", 0.5, 0.3333, 0.4247], ["Si", 0.6667, 0.6667, 0.4247], ["Si", 0.8333, 0.0, 0.4247], ["Si", 0.6667, 0.1667, 0.4247], ["Si", 0.8333, 0.5, 0.4247], ["Si", 0.0, 0.8333, 0.4247], ["Si", 0.0, 0.3333, 0.4247], ["C", 1.0, 0.5, 0.4114], ["C", 0.1667, 0.8333, 0.4114], ["C", 0.0, 0.0, 0.4114], ["C", 0.1667, 0.3333, 0.4114], ["C", 0.3333, 0.6667, 0.4114], ["C", 0.3333, 0.1667, 0.4114], ["C", 0.5, 0.5, 0.4114], ["C", 0.6667, 0.8333, 0.4114], ["C", 0.5, 1.0, 0.4114], ["C", 0.6667, 0.3333, 0.4114], ["C", 0.8333, 0.6667, 0.4114], ["C", 0.8333, 0.1667, 0.4114], ["Si", 1.0, 0.5, 0.3709], ["Si", 0.1667, 0.8333, 0.3709], ["Si", 0.0, 0.0, 0.3709], ["Si", 0.1667, 0.3333, 0.3709], ["Si", 0.3333, 0.6667, 0.3709], ["Si", 0.3333, 0.1667, 0.3709], ["Si", 0.5, 0.5, 0.3709], ["Si", 0.6667, 0.8333, 0.3709], ["Si", 0.5, 1.0, 0.3709], ["Si", 0.6667, 0.3333, 0.3709], ["Si", 0.8333, 0.6667, 0.3709], ["Si", 0.8333, 0.1667, 0.3709], ["C", 0.1667, 0.6667, 0.3574], ["C", 0.3333, 0.0, 0.3574], ["C", 0.1667, 0.1667, 0.3574], ["C", 0.3333, 0.5, 0.3574], ["C", 0.5, 0.8333, 0.3574], ["C", 0.5, 0.3333, 0.3574], ["C", 0.6667, 0.6667, 0.3574], ["C", 0.8333, 0.0, 0.3574], ["C", 0.6667, 0.1667, 0.3574], ["C", 0.8333, 0.5, 0.3574], ["C", 0.0, 0.8333, 0.3574], ["C", 0.0, 0.3333, 0.3574], ["H", 0.1667, 0.6667, 0.3345], ["H", 0.3333, 0.0, 0.3345], ["H", 0.1667, 0.1667, 0.3345], ["H", 0.3333, 0.5, 0.3345], ["H", 0.5, 0.8333, 0.3345], ["H", 0.5, 0.3333, 0.3345], ["H", 0.6667, 0.6667, 0.3345], ["H", 0.8333, 0.0, 0.3345], ["H", 0.6667, 0.1667, 0.3345], ["H", 0.8333, 0.5, 0.3345], ["H", 0.0, 0.8333, 0.3345], ["H", 0.0, 0.3333, 0.3345], ["Si", 0.0043, 0.5048, 0.0], ["Si", 0.1667, 0.8405, 0.0024], ["Si", 0.9979, 0.006, 0.9997], ["Si", 0.1661, 0.3344, 0.0009], ["Si", 0.3286, 0.6714, 0.0017], ["Si", 0.3276, 0.1646, 0.9993], ["Si", 0.4987, 0.5043, 0.9997], ["Si", 0.6586, 0.8346, 0.9997], ["Si", 0.496, 0.9992, 0.0007], ["Si", 0.6656, 0.3428, 0.9971], ["Si", 0.8343, 0.6734, 0.0002], ["Si", 0.8374, 0.1761, 0.9983], ["C", 0.1639, 0.6709, 0.0146], ["C", 0.3342, 0.0047, 0.0147], ["C", 0.1655, 0.1688, 0.0141], ["C", 0.3326, 0.504, 0.013], ["C", 0.4963, 0.8347, 0.0148], ["C", 0.4971, 0.3351, 0.0121], ["C", 0.6655, 0.6704, 0.0134], ["C", 0.8287, 0.0038, 0.0121], ["C", 0.6666, 0.1729, 0.0106], ["C", 0.8344, 0.5039, 0.0123], ["C", 0.9979, 0.8387, 0.0137], ["C", 0.0007, 0.3373, 0.014], ["Si", 0.1659, 0.667, 0.0545], ["Si", 0.3338, 0.0012, 0.0543], ["Si", 0.1666, 0.1669, 0.0539], ["Si", 0.3336, 0.5006, 0.0538], ["Si", 0.4995, 0.8335, 0.0544], ["Si", 0.4996, 0.3333, 0.0531], ["Si", 0.6665, 0.6674, 0.0537], ["Si", 0.8325, 0.0009, 0.0532], ["Si", 0.667, 0.1685, 0.0527], ["Si", 0.8333, 0.5002, 0.0533], ["Si", 0.9992, 0.8342, 0.054], ["Si", 0.9997, 0.3336, 0.0539], ["C", 0.1667, 0.5, 0.0672], ["C", 0.3333, 0.8333, 0.0672], ["C", 0.1667, 1.0, 0.0672], ["C", 0.3333, 0.3333, 0.0672], ["C", 0.5, 0.6667, 0.0672], ["C", 0.5, 0.1667, 0.0672], ["C", 0.6667, 0.5, 0.0672], ["C", 0.8333, 0.8333, 0.0672], ["C", 0.6667, 1.0, 0.0672], ["C", 0.8333, 0.3333, 0.0672], ["C", 0.0, 0.6667, 0.0672], ["C", 0.0, 0.1667, 0.0672], ["Si", 0.1667, 0.5, 0.1078], ["Si", 0.3333, 0.8333, 0.1078], ["Si", 0.1667, 1.0, 0.1078], ["Si", 0.3333, 0.3333, 0.1078], ["Si", 0.5, 0.6667, 0.1078], ["Si", 0.5, 0.1667, 0.1078], ["Si", 0.6667, 0.5, 0.1078], ["Si", 0.8333, 0.8333, 0.1078], ["Si", 0.6667, 1.0, 0.1078], ["Si", 0.8333, 0.3333, 0.1078], ["Si", 0.0, 0.6667, 0.1078], ["Si", 0.0, 0.1667, 0.1078], ["C", 0.1667, 0.6667, 0.1212], ["C", 0.3333, 0.0, 0.1212], ["C", 0.1667, 0.1667, 0.1212], ["C", 0.3333, 0.5, 0.1212], ["C", 0.5, 0.8333, 0.1212], ["C", 0.5, 0.3333, 0.1212], ["C", 0.6667, 0.6667, 0.1212], ["C", 0.8333, 0.0, 0.1212], ["C", 0.6667, 0.1667, 0.1212], ["C", 0.8333, 0.5, 0.1212], ["C", 0.0, 0.8333, 0.1212], ["C", 0.0, 0.3333, 0.1212], ["Si", 0.1667, 0.6667, 0.1616], ["Si", 0.3333, 0.0, 0.1616], ["Si", 0.1667, 0.1667, 0.1616], ["Si", 0.3333, 0.5, 0.1616], ["Si", 0.5, 0.8333, 0.1616], ["Si", 0.5, 0.3333, 0.1616], ["Si", 0.6667, 0.6667, 0.1616], ["Si", 0.8333, 0.0, 0.1616], ["Si", 0.6667, 0.1667, 0.1616], ["Si", 0.8333, 0.5, 0.1616], ["Si", 0.0, 0.8333, 0.1616], ["Si", 0.0, 0.3333, 0.1616], ["C", 1.0, 0.5, 0.175], ["C", 0.1667, 0.8333, 0.175], ["C", 0.0, 0.0, 0.175], ["C", 0.1667, 0.3333, 0.175], ["C", 0.3333, 0.6667, 0.175], ["C", 0.3333, 0.1667, 0.175], ["C", 0.5, 0.5, 0.175], ["C", 0.6667, 0.8333, 0.175], ["C", 0.5, 1.0, 0.175], ["C", 0.6667, 0.3333, 0.175], ["C", 0.8333, 0.6667, 0.175], ["C", 0.8333, 0.1667, 0.175], ["Si", 1.0, 0.5, 0.2155], ["Si", 0.1667, 0.8333, 0.2155], ["Si", 0.0, 0.0, 0.2155], ["Si", 0.1667, 0.3333, 0.2155], ["Si", 0.3333, 0.6667, 0.2155], ["Si", 0.3333, 0.1667, 0.2155], ["Si", 0.5, 0.5, 0.2155], ["Si", 0.6667, 0.8333, 0.2155], ["Si", 0.5, 1.0, 0.2155], ["Si", 0.6667, 0.3333, 0.2155], ["Si", 0.8333, 0.6667, 0.2155], ["Si", 0.8333, 0.1667, 0.2155], ["C", 0.1667, 0.6667, 0.229], ["C", 0.3333, 0.0, 0.229], ["C", 0.1667, 0.1667, 0.229], ["C", 0.3333, 0.5, 0.229], ["C", 0.5, 0.8333, 0.229], ["C", 0.5, 0.3333, 0.229], ["C", 0.6667, 0.6667, 0.229], ["C", 0.8333, 0.0, 0.229], ["C", 0.6667, 0.1667, 0.229], ["C", 0.8333, 0.5, 0.229], ["C", 0.0, 0.8333, 0.229], ["C", 0.0, 0.3333, 0.229], ["H", 0.1667, 0.6667, 0.2519], ["H", 0.3333, 0.0, 0.2519], ["H", 0.1667, 0.1667, 0.2519], ["H", 0.3333, 0.5, 0.2519], ["H", 0.5, 0.8333, 0.2519], ["H", 0.5, 0.3333, 0.2519], ["H", 0.6667, 0.6667, 0.2519], ["H", 0.8333, 0.0, 0.2519], ["H", 0.6667, 0.1667, 0.2519], ["H", 0.8333, 0.5, 0.2519], ["H", 0.0, 0.8333, 0.2519], ["H", 0.0, 0.3333, 0.2519], ["O", 0.1762, 0.8548, 0.6203], ["O", 0.8614, 0.5669, 0.6761], ["O", 0.8898, 0.8034, 0.8728], ["O", 0.144, 0.744, 0.9211], ["O", 0.2702, 0.0152, 0.724], ["Ge", 0.3457, 0.2711, 0.7989], ["O", 0.0919, 0.9506, 0.9174], ["Ge", 0.7361, 0.7525, 0.8958], ["O", 0.4363, 0.5767, 0.7302], ["O", 0.2221, 0.2143, 0.6913], ["O", 0.5438, 0.078, 0.7121], ["O", 0.6024, 0.7913, 0.8796], ["Al", 0.371, 0.0545, 0.8831], ["Ge", 0.419, 0.3794, 0.8606], ["O", 0.842, 0.0406, 0.7764], ["O", 0.1656, 0.3325, 0.9659], ["O", 0.4927, 0.081, 0.7678], ["Ge", 0.066, 0.2015, 0.7065], ["O", 0.3152, 0.9369, 0.8156], ["O", 0.9198, 0.8533, 0.6726], ["O", 0.5248, 0.3682, 0.7033], ["O", 0.2329, 0.1085, 0.7839], ["Ge", 0.5595, 0.8917, 0.6442], ["O", 0.4795, 0.9767, 0.9662], ["O", 0.6382, 0.6616, 0.6871], ["O", 0.7683, 0.8888, 0.8282], ["O", 0.3418, 0.1588, 0.6196], ["O", 0.3089, 0.1431, 0.9646], ["O", 0.0317, 0.5043, 0.9649], ["O", 0.8039, 0.8876, 0.9201], ["Ge", 0.5511, 0.769, 0.7467], ["Ge", 0.8157, 0.6974, 0.6897], ["Ge", 0.6153, 0.2551, 0.6945], ["O", 0.3025, 0.3268, 0.8304], ["Al", 0.1457, 0.9229, 0.7903], ["O", 0.345, 0.7219, 0.8557], ["O", 0.7212, 0.7477, 0.7539], ["Al", 0.8971, 0.5108, 0.7112], ["O", 0.0298, 0.3834, 0.8622], ["O", 0.9552, 0.5908, 0.7725], ["Ge", 0.2398, 0.9852, 0.9422], ["O", 0.7075, 0.5588, 0.7909], ["Al", 0.3366, 0.018, 0.6389], ["O", 0.8618, 0.203, 0.9631], ["Ge", 0.6227, 0.9836, 0.8834], ["O", 0.9719, 0.8585, 0.768], ["Al", 0.4066, 0.6596, 0.8828], ["O", 0.0013, 0.1887, 0.9149], ["O", 0.3874, 0.7241, 0.9179], ["Ge", 0.9374, 0.9321, 0.8425], ["Ge", 0.6691, 0.5328, 0.9484], ["O", 0.5996, 0.4943, 0.8475], ["Ge", 0.2786, 0.0879, 0.6906], ["O", 0.4891, 0.5007, 0.6217], ["Ge", 0.5131, 0.8617, 0.9438], ["O", 0.1687, 0.8463, 0.968], ["O", 0.4469, 0.8107, 0.6731], ["Ge", 0.6975, 0.9513, 0.801], ["O", 0.3777, 0.4074, 0.7743], ["O", 0.0025, 0.987, 0.621], ["O", 0.9537, 0.5979, 0.8812], ["O", 0.0022, 0.0191, 0.9656], ["Al", 0.4938, 0.0772, 0.8043], ["O", 0.671, 0.3756, 0.6201], ["O", 0.3785, 0.0275, 0.9192], ["O", 0.206, 0.8907, 0.87], ["Ge", 0.3372, 0.4982, 0.6368], ["Ge", 0.2762, 0.4575, 0.753], ["O", 0.7534, 0.3464, 0.7203], ["Al", 0.568, 0.9337, 0.7], ["O", 0.67, 0.3751, 0.9619], ["O", 0.444, 0.1461, 0.6707], ["O", 0.6842, 0.9095, 0.7248], ["O", 0.3237, 0.686, 0.9665], ["O", 0.3458, 0.4894, 0.6739], ["Ge", 0.0263, 0.3249, 0.9447], ["O", 0.7482, 0.2999, 0.6652], ["O", 0.9758, 0.4868, 0.6231], ["Ge", 0.123, 0.6457, 0.7555], ["O", 0.3429, 0.6569, 0.6221], ["Ge", 0.2501, 0.7998, 0.8424], ["O", 0.6521, 0.8353, 0.6221], ["O", 0.4954, 0.0133, 0.8671], ["O", 0.6281, 0.8232, 0.9651], ["O", 0.3959, 0.223, 0.8757], ["O", 0.2178, 0.8349, 0.7641], ["Ge", 0.192, 0.6314, 0.9373], ["Al", 0.9748, 0.0141, 0.9295], ["Ge", 0.39, 0.9703, 0.741], ["O", 0.6915, 0.0191, 0.6692], ["O", 0.9819, 0.0296, 0.7227], ["O", 0.1222, 0.4642, 0.9194], ["O", 0.1897, 0.9534, 0.6647], ["Al", 0.8251, 0.4777, 0.6411], ["O", 0.8359, 0.1675, 0.6223], ["Al", 0.8324, 0.1928, 0.6587], ["O", 0.1819, 0.3519, 0.622], ["Ge", 0.4822, 0.502, 0.6965], ["O", 0.0778, 0.585, 0.7205], ["O", 0.044, 0.891, 0.8224], ["Ge", 0.969, 0.2113, 0.8763], ["Ge", 0.8404, 0.6653, 0.7649], ["O", 0.2301, 0.5752, 0.7698], ["O", 0.6385, 0.0592, 0.8158], ["O", 0.8729, 0.6756, 0.6235], ["Ge", 0.9694, 0.508, 0.8522], ["O", 0.1285, 0.3265, 0.7352], ["O", 0.6282, 0.9983, 0.9201], ["Ge", 0.6751, 0.4426, 0.8198], ["O", 0.5102, 0.5124, 0.9644], ["O", 0.4813, 0.9835, 0.6227], ["Al", 0.0209, 0.86, 0.6414], ["O", 0.3835, 0.4885, 0.8823], ["O", 0.6752, 0.5808, 0.9119], ["Al", 0.0545, 0.7805, 0.8932], ["O", 0.5148, 0.2656, 0.8094], ["O", 0.8257, 0.6736, 0.9649], ["O", 0.808, 0.4073, 0.8321], ["O", 0.0312, 0.1044, 0.8596], ["O", 0.4213, 0.8232, 0.7306], ["O", 0.5434, 0.8077, 0.7832], ["O", 0.85, 0.6452, 0.725], ["Ge", 0.8652, 0.9373, 0.7502], ["O", 0.7845, 0.1187, 0.8702], ["O", 0.0942, 0.6461, 0.829], ["O", 0.973, 0.245, 0.6828]]}, "structure_after_r2scan": {"lattice_angstrom": [[9.228, 5.328, 0.0], [-9.228, 5.328, 0.0], [0.0, 0.0, 46.735]], "sites_fractional": [["Si", 0.9971, 0.4952, 0.5878], ["Si", 0.1677, 0.8333, 0.585], ["Si", 0.0009, 0.9977, 0.587], ["Si", 0.1677, 0.3331, 0.5863], ["Si", 0.3343, 0.6636, 0.586], ["Si", 0.3351, 0.1666, 0.5857], ["Si", 0.5016, 0.4982, 0.5861], ["Si", 0.6676, 0.8332, 0.5863], ["Si", 0.4991, 0.9981, 0.5851], ["Si", 0.6668, 0.3388, 0.5864], ["Si", 0.8416, 0.6667, 0.5876], ["Si", 0.8357, 0.1661, 0.5877], ["C", 0.1669, 0.6639, 0.5742], ["C", 0.335, 0.9989, 0.572], ["C", 0.1669, 0.1663, 0.5734], ["C", 0.335, 0.4994, 0.5724], ["C", 0.5001, 0.832, 0.573], ["C", 0.4998, 0.3333, 0.5723], ["C", 0.671, 0.6666, 0.5747], ["C", 0.8339, 0.9991, 0.5735], ["C", 0.6669, 0.1671, 0.5745], ["C", 0.8359, 0.5005, 0.5724], ["C", 0.0015, 0.8325, 0.5723], ["C", 0.0009, 0.3321, 0.5735], ["Si", 0.1661, 0.6655, 0.533], ["Si", 0.3338, 0.9999, 0.5321], ["Si", 0.1664, 0.1667, 0.5329], ["Si", 0.3334, 0.4996, 0.5323], ["Si", 0.4998, 0.8331, 0.5324], ["Si", 0.4999, 0.3335, 0.5324], ["Si", 0.6681, 0.6666, 0.5332], ["Si", 0.8337, 1.0, 0.533], ["Si", 0.6667, 0.1669, 0.5331], ["Si", 0.8341, 0.5006, 0.5326], ["Si", 0.9997, 0.8328, 0.5324], ["Si", 0.9999, 0.333, 0.533], ["C", 0.1667, 0.5, 0.5192], ["C", 0.3333, 0.8333, 0.5192], ["C", 0.1667, 1.0, 0.5192], ["C", 0.3333, 0.3333, 0.5192], ["C", 0.5, 0.6667, 0.5192], ["C", 0.5, 0.1667, 0.5192], ["C", 0.6667, 0.5, 0.5192], ["C", 0.8333, 0.8333, 0.5192], ["C", 0.6667, 1.0, 0.5192], ["C", 0.8333, 0.3333, 0.5192], ["C", 0.0, 0.6667, 0.5192], ["C", 0.0, 0.1667, 0.5192], ["Si", 0.1667, 0.5, 0.4786], ["Si", 0.3333, 0.8333, 0.4786], ["Si", 0.1667, 1.0, 0.4786], ["Si", 0.3333, 0.3333, 0.4786], ["Si", 0.5, 0.6667, 0.4786], ["Si", 0.5, 0.1667, 0.4786], ["Si", 0.6667, 0.5, 0.4786], ["Si", 0.8333, 0.8333, 0.4786], ["Si", 0.6667, 1.0, 0.4786], ["Si", 0.8333, 0.3333, 0.4786], ["Si", 0.0, 0.6667, 0.4786], ["Si", 0.0, 0.1667, 0.4786], ["C", 0.1667, 0.6667, 0.4651], ["C", 0.3333, 0.0, 0.4651], ["C", 0.1667, 0.1667, 0.4651], ["C", 0.3333, 0.5, 0.4651], ["C", 0.5, 0.8333, 0.4651], ["C", 0.5, 0.3333, 0.4651], ["C", 0.6667, 0.6667, 0.4651], ["C", 0.8333, 0.0, 0.4651], ["C", 0.6667, 0.1667, 0.4651], ["C", 0.8333, 0.5, 0.4651], ["C", 0.0, 0.8333, 0.4651], ["C", 0.0, 0.3333, 0.4651], ["Si", 0.1667, 0.6667, 0.4247], ["Si", 0.3333, 0.0, 0.4247], ["Si", 0.1667, 0.1667, 0.4247], ["Si", 0.3333, 0.5, 0.4247], ["Si", 0.5, 0.8333, 0.4247], ["Si", 0.5, 0.3333, 0.4247], ["Si", 0.6667, 0.6667, 0.4247], ["Si", 0.8333, 0.0, 0.4247], ["Si", 0.6667, 0.1667, 0.4247], ["Si", 0.8333, 0.5, 0.4247], ["Si", 0.0, 0.8333, 0.4247], ["Si", 0.0, 0.3333, 0.4247], ["C", 1.0, 0.5, 0.4114], ["C", 0.1667, 0.8333, 0.4114], ["C", 0.0, 0.0, 0.4114], ["C", 0.1667, 0.3333, 0.4114], ["C", 0.3333, 0.6667, 0.4114], ["C", 0.3333, 0.1667, 0.4114], ["C", 0.5, 0.5, 0.4114], ["C", 0.6667, 0.8333, 0.4114], ["C", 0.5, 1.0, 0.4114], ["C", 0.6667, 0.3333, 0.4114], ["C", 0.8333, 0.6667, 0.4114], ["C", 0.8333, 0.1667, 0.4114], ["Si", 1.0, 0.5, 0.3709], ["Si", 0.1667, 0.8333, 0.3709], ["Si", 0.0, 0.0, 0.3709], ["Si", 0.1667, 0.3333, 0.3709], ["Si", 0.3333, 0.6667, 0.3709], ["Si", 0.3333, 0.1667, 0.3709], ["Si", 0.5, 0.5, 0.3709], ["Si", 0.6667, 0.8333, 0.3709], ["Si", 0.5, 1.0, 0.3709], ["Si", 0.6667, 0.3333, 0.3709], ["Si", 0.8333, 0.6667, 0.3709], ["Si", 0.8333, 0.1667, 0.3709], ["C", 0.1667, 0.6667, 0.3574], ["C", 0.3333, 0.0, 0.3574], ["C", 0.1667, 0.1667, 0.3574], ["C", 0.3333, 0.5, 0.3574], ["C", 0.5, 0.8333, 0.3574], ["C", 0.5, 0.3333, 0.3574], ["C", 0.6667, 0.6667, 0.3574], ["C", 0.8333, 0.0, 0.3574], ["C", 0.6667, 0.1667, 0.3574], ["C", 0.8333, 0.5, 0.3574], ["C", 0.0, 0.8333, 0.3574], ["C", 0.0, 0.3333, 0.3574], ["H", 0.1667, 0.6667, 0.3345], ["H", 0.3333, 0.0, 0.3345], ["H", 0.1667, 0.1667, 0.3345], ["H", 0.3333, 0.5, 0.3345], ["H", 0.5, 0.8333, 0.3345], ["H", 0.5, 0.3333, 0.3345], ["H", 0.6667, 0.6667, 0.3345], ["H", 0.8333, 0.0, 0.3345], ["H", 0.6667, 0.1667, 0.3345], ["H", 0.8333, 0.5, 0.3345], ["H", 0.0, 0.8333, 0.3345], ["H", 0.0, 0.3333, 0.3345], ["Si", 0.0043, 0.502, 0.0001], ["Si", 0.1665, 0.8374, 0.0021], ["Si", 0.9977, 0.0025, 0.9997], ["Si", 0.166, 0.3313, 0.0009], ["Si", 0.329, 0.6689, 0.0019], ["Si", 0.3281, 0.1621, 0.9992], ["Si", 0.4986, 0.5013, 0.9998], ["Si", 0.6584, 0.8307, 0.9998], ["Si", 0.496, 0.9965, 0.0005], ["Si", 0.6655, 0.3388, 0.9976], ["Si", 0.8339, 0.6702, 0.0003], ["Si", 0.8367, 0.1724, 0.9983], ["C", 0.164, 0.6685, 0.0144], ["C", 0.3341, 0.002, 0.0144], ["C", 0.1656, 0.1661, 0.0138], ["C", 0.3323, 0.5013, 0.0128], ["C", 0.4967, 0.8325, 0.0148], ["C", 0.4968, 0.3323, 0.0121], ["C", 0.6655, 0.6676, 0.0134], ["C", 0.8287, 0.0007, 0.012], ["C", 0.6664, 0.1698, 0.0106], ["C", 0.8347, 0.5013, 0.0123], ["C", 0.998, 0.8359, 0.0136], ["C", 0.0004, 0.3344, 0.0138], ["Si", 0.1659, 0.6668, 0.0544], ["Si", 0.3338, 0.0008, 0.0542], ["Si", 0.1666, 0.1664, 0.0539], ["Si", 0.3335, 0.5001, 0.0538], ["Si", 0.4994, 0.8331, 0.0544], ["Si", 0.4993, 0.3327, 0.0532], ["Si", 0.6665, 0.667, 0.0538], ["Si", 0.8323, 0.0002, 0.0532], ["Si", 0.6668, 0.1678, 0.0528], ["Si", 0.8336, 0.4999, 0.0533], ["Si", 0.9992, 0.8337, 0.0539], ["Si", 0.9997, 0.3331, 0.0539], ["C", 0.1667, 0.5, 0.0672], ["C", 0.3333, 0.8333, 0.0672], ["C", 0.1667, 1.0, 0.0672], ["C", 0.3333, 0.3333, 0.0672], ["C", 0.5, 0.6667, 0.0672], ["C", 0.5, 0.1667, 0.0672], ["C", 0.6667, 0.5, 0.0672], ["C", 0.8333, 0.8333, 0.0672], ["C", 0.6667, 1.0, 0.0672], ["C", 0.8333, 0.3333, 0.0672], ["C", 0.0, 0.6667, 0.0672], ["C", 0.0, 0.1667, 0.0672], ["Si", 0.1667, 0.5, 0.1078], ["Si", 0.3333, 0.8333, 0.1078], ["Si", 0.1667, 1.0, 0.1078], ["Si", 0.3333, 0.3333, 0.1078], ["Si", 0.5, 0.6667, 0.1078], ["Si", 0.5, 0.1667, 0.1078], ["Si", 0.6667, 0.5, 0.1078], ["Si", 0.8333, 0.8333, 0.1078], ["Si", 0.6667, 1.0, 0.1078], ["Si", 0.8333, 0.3333, 0.1078], ["Si", 0.0, 0.6667, 0.1078], ["Si", 0.0, 0.1667, 0.1078], ["C", 0.1667, 0.6667, 0.1212], ["C", 0.3333, 0.0, 0.1212], ["C", 0.1667, 0.1667, 0.1212], ["C", 0.3333, 0.5, 0.1212], ["C", 0.5, 0.8333, 0.1212], ["C", 0.5, 0.3333, 0.1212], ["C", 0.6667, 0.6667, 0.1212], ["C", 0.8333, 0.0, 0.1212], ["C", 0.6667, 0.1667, 0.1212], ["C", 0.8333, 0.5, 0.1212], ["C", 0.0, 0.8333, 0.1212], ["C", 0.0, 0.3333, 0.1212], ["Si", 0.1667, 0.6667, 0.1616], ["Si", 0.3333, 0.0, 0.1616], ["Si", 0.1667, 0.1667, 0.1616], ["Si", 0.3333, 0.5, 0.1616], ["Si", 0.5, 0.8333, 0.1616], ["Si", 0.5, 0.3333, 0.1616], ["Si", 0.6667, 0.6667, 0.1616], ["Si", 0.8333, 0.0, 0.1616], ["Si", 0.6667, 0.1667, 0.1616], ["Si", 0.8333, 0.5, 0.1616], ["Si", 0.0, 0.8333, 0.1616], ["Si", 0.0, 0.3333, 0.1616], ["C", 1.0, 0.5, 0.175], ["C", 0.1667, 0.8333, 0.175], ["C", 0.0, 0.0, 0.175], ["C", 0.1667, 0.3333, 0.175], ["C", 0.3333, 0.6667, 0.175], ["C", 0.3333, 0.1667, 0.175], ["C", 0.5, 0.5, 0.175], ["C", 0.6667, 0.8333, 0.175], ["C", 0.5, 1.0, 0.175], ["C", 0.6667, 0.3333, 0.175], ["C", 0.8333, 0.6667, 0.175], ["C", 0.8333, 0.1667, 0.175], ["Si", 1.0, 0.5, 0.2155], ["Si", 0.1667, 0.8333, 0.2155], ["Si", 0.0, 0.0, 0.2155], ["Si", 0.1667, 0.3333, 0.2155], ["Si", 0.3333, 0.6667, 0.2155], ["Si", 0.3333, 0.1667, 0.2155], ["Si", 0.5, 0.5, 0.2155], ["Si", 0.6667, 0.8333, 0.2155], ["Si", 0.5, 1.0, 0.2155], ["Si", 0.6667, 0.3333, 0.2155], ["Si", 0.8333, 0.6667, 0.2155], ["Si", 0.8333, 0.1667, 0.2155], ["C", 0.1667, 0.6667, 0.229], ["C", 0.3333, 0.0, 0.229], ["C", 0.1667, 0.1667, 0.229], ["C", 0.3333, 0.5, 0.229], ["C", 0.5, 0.8333, 0.229], ["C", 0.5, 0.3333, 0.229], ["C", 0.6667, 0.6667, 0.229], ["C", 0.8333, 0.0, 0.229], ["C", 0.6667, 0.1667, 0.229], ["C", 0.8333, 0.5, 0.229], ["C", 0.0, 0.8333, 0.229], ["C", 0.0, 0.3333, 0.229], ["H", 0.1667, 0.6667, 0.2519], ["H", 0.3333, 0.0, 0.2519], ["H", 0.1667, 0.1667, 0.2519], ["H", 0.3333, 0.5, 0.2519], ["H", 0.5, 0.8333, 0.2519], ["H", 0.5, 0.3333, 0.2519], ["H", 0.6667, 0.6667, 0.2519], ["H", 0.8333, 0.0, 0.2519], ["H", 0.6667, 0.1667, 0.2519], ["H", 0.8333, 0.5, 0.2519], ["H", 0.0, 0.8333, 0.2519], ["H", 0.0, 0.3333, 0.2519], ["O", 0.1743, 0.8511, 0.6201], ["O", 0.8631, 0.5538, 0.6755], ["O", 0.8881, 0.7837, 0.8732], ["O", 0.1323, 0.7237, 0.9213], ["O", 0.2695, 0.9943, 0.7239], ["Ge", 0.3442, 0.2491, 0.7986], ["O", 0.0935, 0.9413, 0.9171], ["Ge", 0.734, 0.7356, 0.8961], ["O", 0.4349, 0.5571, 0.7299], ["O", 0.2266, 0.2042, 0.6936], ["O", 0.5452, 0.0616, 0.7124], ["O", 0.5971, 0.7682, 0.8798], ["Al", 0.3667, 0.0311, 0.8828], ["Ge", 0.4178, 0.3586, 0.8602], ["O", 0.8389, 0.0172, 0.7764], ["O", 0.1659, 0.3267, 0.9658], ["O", 0.4901, 0.0583, 0.7683], ["Ge", 0.0639, 0.1853, 0.7067], ["O", 0.3126, 0.9114, 0.8157], ["O", 0.9198, 0.8404, 0.6729], ["O", 0.5244, 0.3527, 0.7036], ["O", 0.2297, 0.085, 0.7844], ["Ge", 0.5496, 0.8763, 0.6433], ["O", 0.4808, 0.9723, 0.966], ["O", 0.6369, 0.6426, 0.6865], ["O", 0.7655, 0.862, 0.8279], ["O", 0.3437, 0.1561, 0.6198], ["O", 0.3126, 0.1406, 0.9642], ["O", 0.0332, 0.4996, 0.9649], ["O", 0.8037, 0.8751, 0.9194], ["Ge", 0.5501, 0.7483, 0.7459], ["Ge", 0.8157, 0.6823, 0.6893], ["Ge", 0.6158, 0.24, 0.6942], ["O", 0.3047, 0.3121, 0.8295], ["Al", 0.143, 0.899, 0.7902], ["O", 0.3386, 0.6941, 0.8562], ["O", 0.7198, 0.7266, 0.7533], ["Al", 0.8977, 0.4939, 0.7101], ["O", 0.0239, 0.3577, 0.8613], ["O", 0.9535, 0.5704, 0.772], ["Ge", 0.2412, 0.9819, 0.9425], ["O", 0.705, 0.5348, 0.7902], ["Al", 0.3336, 0.0119, 0.6383], ["O", 0.8598, 0.1963, 0.9628], ["Ge", 0.6173, 0.9597, 0.8839], ["O", 0.9699, 0.837, 0.7678], ["Al", 0.4006, 0.6355, 0.8839], ["O", 0.9996, 0.1728, 0.9146], ["O", 0.3803, 0.706, 0.9178], ["Ge", 0.9351, 0.9092, 0.8425], ["Ge", 0.6682, 0.5238, 0.9492], ["O", 0.5988, 0.4715, 0.8472], ["Ge", 0.2793, 0.0745, 0.6912], ["O", 0.4897, 0.4969, 0.6215], ["Ge", 0.5035, 0.846, 0.9449], ["O", 0.1689, 0.8417, 0.9676], ["O", 0.445, 0.7945, 0.6732], ["Ge", 0.6944, 0.9254, 0.8009], ["O", 0.373, 0.3808, 0.773], ["O", 0.0002, 0.9818, 0.6211], ["O", 0.9526, 0.5786, 0.8798], ["O", 0.0015, 0.0121, 0.9655], ["Al", 0.4908, 0.0524, 0.8046], ["O", 0.6717, 0.3701, 0.6201], ["O", 0.3745, 0.0111, 0.9189], ["O", 0.2026, 0.8672, 0.8697], ["Ge", 0.3382, 0.4943, 0.6364], ["Ge", 0.2744, 0.4381, 0.7528], ["O", 0.7531, 0.3319, 0.72], ["Al", 0.5692, 0.9178, 0.6993], ["O", 0.6697, 0.3671, 0.9621], ["O", 0.4436, 0.1323, 0.6712], ["O", 0.6838, 0.8878, 0.7239], ["O", 0.3242, 0.6833, 0.9663], ["O", 0.3444, 0.4766, 0.6735], ["Ge", 0.0242, 0.3106, 0.9445], ["O", 0.7479, 0.2868, 0.6652], ["O", 0.979, 0.4842, 0.6225], ["Ge", 0.1216, 0.6255, 0.7551], ["O", 0.3486, 0.6571, 0.6222], ["Ge", 0.2471, 0.7747, 0.8425], ["O", 0.6528, 0.8323, 0.6216], ["O", 0.49, 0.9874, 0.8669], ["O", 0.6257, 0.8139, 0.9652], ["O", 0.3922, 0.198, 0.8735], ["O", 0.216, 0.8139, 0.7639], ["Ge", 0.1845, 0.6159, 0.9378], ["Al", 0.9739, 0.9995, 0.9296], ["Ge", 0.392, 0.9524, 0.7406], ["O", 0.6853, 0.0057, 0.6682], ["O", 0.9846, 0.0142, 0.7233], ["O", 0.1172, 0.4495, 0.9191], ["O", 0.1879, 0.9477, 0.6645], ["Al", 0.828, 0.4729, 0.6399], ["O", 0.8383, 0.1636, 0.6219], ["Al", 0.8293, 0.1778, 0.6581], ["O", 0.1814, 0.3508, 0.6218], ["Ge", 0.4797, 0.4833, 0.6956], ["O", 0.078, 0.5677, 0.7201], ["O", 0.04, 0.8658, 0.8222], ["Ge", 0.9641, 0.1873, 0.8762], ["Ge", 0.8378, 0.6436, 0.7642], ["O", 0.2286, 0.5552, 0.7697], ["O", 0.6348, 0.0327, 0.8157], ["O", 0.8725, 0.6702, 0.6232], ["Ge", 0.9676, 0.4852, 0.8515], ["O", 0.1229, 0.3113, 0.7352], ["O", 0.6201, 0.9779, 0.9203], ["Ge", 0.673, 0.4197, 0.8193], ["O", 0.5092, 0.5062, 0.9643], ["O", 0.4771, 0.9754, 0.6227], ["Al", 0.0181, 0.8529, 0.6407], ["O", 0.3824, 0.4658, 0.8824], ["O", 0.6748, 0.5656, 0.9123], ["Al", 0.0501, 0.7604, 0.8929], ["O", 0.5132, 0.2429, 0.8088], ["O", 0.8244, 0.6679, 0.9648], ["O", 0.8068, 0.3849, 0.8311], ["O", 0.028, 0.083, 0.8588], ["O", 0.4226, 0.805, 0.7302], ["O", 0.542, 0.7831, 0.7825], ["O", 0.8507, 0.6281, 0.7244], ["Ge", 0.8645, 0.9164, 0.75], ["O", 0.7797, 0.0916, 0.8702], ["O", 0.0932, 0.6217, 0.8282], ["O", 0.9685, 0.2238, 0.6828]]}, "definitions": "The barrier for holes is the channel's valence edge less the insulator's, and that for electrons is the insulator's conduction edge less the channel's. By our own rule, the glass's valence edge passes over one filled level for every 20 anions, which in oxides usually puts it 0.2 to 0.7 eV under the highest, and with nitrogen can put it further. Its conduction edge passes over up to as many empty levels that are spread over fewer than ten atoms.", "run_times": ["r²SCAN and HSE06 on the channel's crystal (8 atoms): 8 s on 16 vCPUs (Intel Xeon).", "melt, quench and vibrations of the glass with PET-MAD, 6 runs (114 atoms): 1,152 to 2,386 s each on 4 vCPUs (AMD EPYC, Intel Xeon).", "r²SCAN relaxation of the glass in the DFT code, 6 runs (114 atoms): 178 to 1,010 s each on 16 vCPUs (Intel Xeon).", "levels of the glass in the DFT code, once with HSE06 and twice with dielectric-dependent PBE0, 6 runs (114 atoms): 486 to 1,150 s each on 16 vCPUs (AMD EPYC, Intel Xeon).", "melt and quench of the insulator on the channel with PET-MAD, 10 runs (294 atoms): 722 to 1,691 s each on 16 vCPUs (AMD EPYC, Intel Xeon).", "r²SCAN relaxation of the stack in the DFT code, 10 runs (390 atoms): 276 to 544 s each on 16 vCPUs (Intel Xeon)."]}